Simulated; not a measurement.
{"formula": "SrLaIr", "space_group": "P2_1/m", "property": "electric field gradients and quadrupole couplings", "method": {"name": "r²SCAN", "program": "dft", "known_error": "These runs use's own PAW data, which differ from the ground state's."}, "notes": ["The gradients are for atoms at rest. Vzz is the tensor's principal value of largest size. A coupling is the size of eQVzz/h, for the isotope's tabulated quadrupole moment Q (Stone, IAEA, INDC(NDS)-0833, 2021).", "Spin–orbit coupling is left out, which can move the gradients at and beside Ir. In our tests it moved some heavy elements' by next to nothing, and Bi's in Bi₂Se₃ by over half."], "caution": "Some of these results are doubtful; see the notes after them.", "structure": {"cell": {"a": 5.554, "b": 4.667, "c": 7.674, "beta": 104.18}, "sites": [["Sr", "2e", 0.252, 0.25, 0.4286], ["La", "2e", 0.2351, 0.25, 0.9399], ["Ir", "2e", 0.6985, 0.25, 0.8147]], "relaxed_in": "r²SCAN", "starting_structure": "a calculated one from the Alexandria database"}, "values": {"sites": {"Sr": {"Vzz_1e21_V_per_m2": 4.81, "asymmetry": 0.02, "isotope": "87Sr", "quadrupole_coupling_size_MHz": 35.4, "highest_NQR_line_MHz": 5.91}, "La": {"Vzz_1e21_V_per_m2": 3.91, "asymmetry": 0.01, "isotope": "139La", "quadrupole_coupling_size_MHz": 19.5, "highest_NQR_line_MHz": 4.18}, "Ir": {"Vzz_1e21_V_per_m2": -4.24, "asymmetry": 0.29, "Vzz_axis": "at 73° to its shortest bond (to La)", "isotope": "191Ir", "quadrupole_coupling_size_MHz": 83.7, "highest_NQR_line_MHz": 42.4}}}, "ground_state": {"method": "r²SCAN", "program": "dft", "energy_above_hull_meV_per_atom": null, "magnetic_order": "none"}, "notes_on_the_results": {"notes": ["By Löwdin's projections in the DFT code, Ir's d orbitals hold 8.23 electrons, and dxy + dx²−y² − (dxz + dyz)/2 − dz² is −0.02, with z along the axis of Vzz. These counts move charge from anions to cations, so they compare only between sites with like neighbours, and to about 0.03 electron. A positive imbalance makes Vzz more positive, but uneven p orbitals, which aren't counted, often outweigh it.", "The gradient at Ir is less sure than the known error says.", "At Sr and La, a coarser mesh of k-points may change the gradient by up to a quarter, or by 0.04 × 10²¹ V/m² where it is small.", "The remaining notes are on the crystal's structure and ground state.", "We don't give the energy above the hull, which is in doubt."]}, "run_times": {"this_property": ["r²SCAN single point with electric field gradients (6 atoms, 2,080 k-points): 2.7 min on 4 vCPUs (Intel Xeon).", "r²SCAN single point with electric field gradients on a coarser k-mesh as a check (6 atoms, 960 k-points): 1.7 min on 4 vCPUs (Intel Xeon).", "r²SCAN single point (6 atoms, 486 k-points): 37 s on 4 vCPUs (AMD EPYC).", "Together these used 20 vCPU-minutes."]}}